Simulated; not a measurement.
{"formula": "BaYAu2Ge2", "space_group": "P-3m1", "property": "electric field gradients and quadrupole couplings", "method": {"name": "r²SCAN", "program": "dft", "known_error": "These runs use's own PAW data, which differ from the ground state's."}, "notes": ["The gradients are for atoms at rest. Vzz is the tensor's principal value of largest size. A coupling is the size of eQVzz/h, for the isotope's tabulated quadrupole moment Q (Stone, IAEA, INDC(NDS)-0833, 2021).", "Spin–orbit coupling is left out, which can move the gradients at and beside Au. In our tests it moved some heavy elements' by next to nothing, and Bi's in Bi₂Se₃ by over half."], "caution": "Some of these results are doubtful; see the notes after them.", "structure": {"cell": {"a": 4.507, "c": 8.295}, "sites": [["Ba", "1a", 0, 0, 0], ["Y", "1b", 0, 0, 0.5], ["Au", "2d", "1/3", "2/3", 0.3049], ["Ge", "2d", "1/3", "2/3", 0.7161]], "relaxed_in": "r²SCAN", "starting_structure": "a calculated one from the Alexandria database"}, "values": {"sites": {"Ba": {"Vzz_1e21_V_per_m2": -4.83, "asymmetry": 0.0, "isotope": "137Ba", "quadrupole_coupling_size_MHz": 27.6, "highest_NQR_line_MHz": 13.8}, "Y": {"Vzz_1e21_V_per_m2": 3.56, "asymmetry": 0.0}, "Au": {"Vzz_1e21_V_per_m2": 34.5, "asymmetry": 0.0, "Vzz_axis": "along c", "isotope": "197Au", "quadrupole_coupling_size_MHz": 457, "highest_NQR_line_MHz": 228}, "Ge": {"Vzz_1e21_V_per_m2": 0.94, "asymmetry": 0.0, "isotope": "73Ge", "quadrupole_coupling_size_MHz": 4.47, "highest_NQR_line_MHz": 0.744}}}, "ground_state": {"method": "r²SCAN", "program": "dft", "energy_above_hull_meV_per_atom": 8, "magnetic_order": "none", "kind_of_order_is_decided_in_this_method": false}, "notes_on_the_results": {"notes": ["By Löwdin's projections in the DFT code, Au's d orbitals hold 9.58 electrons, and dxy + dx²−y² − (dxz + dyz)/2 − dz² is −0.08, with z along the axis of Vzz. These counts move charge from anions to cations, so they compare only between sites with like neighbours, and to about 0.03 electron. A positive imbalance makes Vzz more positive, but uneven p orbitals, which aren't counted, often outweigh it.", "The gradient at Au is less sure than the known error says. Those of linear gold(I) were 11 to 38% too small, and those of square-planar gold(III) up to 1.9 mm/s off, most of all where the measured one is near zero.", "At Ba, Y and Ge, a coarser mesh of k-points may change the gradient by up to a quarter, or by 0.04 × 10²¹ V/m² where it is small."]}, "run_times": {"this_property": ["r²SCAN single point with electric field gradients (6 atoms, 3,240 k-points): 91 s on 4 vCPUs (Intel Xeon).", "r²SCAN single point with electric field gradients on a coarser k-mesh as a check (6 atoms, 1,536 k-points): 43 s on 4 vCPUs (Intel Xeon).", "r²SCAN single point (6 atoms, 726 k-points): 13 s on 4 vCPUs (AMD EPYC).", "Together these used 9.8 vCPU-minutes."]}}